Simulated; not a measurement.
{"formula": "RbSH", "space_group": "R3m", "property": "Bader charges", "method": {"name": "r²SCAN+rVV10, with Bader's analysis of the density", "program": "our DFT code", "known_error": "In our tests on over 100 crystals, our DFT code's and VASP's mean charges of an element differed by 0.01 e in the median, and by about 0.3 e at most, in perchlorates, where our DFT code's match a calculation with all the electrons."}, "notes": ["A Bader charge is not an oxidation state: in a salt it's usually smaller, and in an alloy it also counts how the atoms share the space.", "Our own script averages the atoms' charges, and gives any maximum of the density on a bond between two like atoms of a non-metal or metalloid to those atoms.", "The remaining notes are on the crystal's structure and ground state.", "The gap in r²SCAN+rVV10 is typically 20 to 30% too narrow, by our tests."], "structure": {"cell": {"a": 5.181, "c": 9.881}, "sites": [["Rb", "3a", 0, 0, 0], ["H", "3a", 0, 0, 0.3657], ["S", "3a", 0, 0, 0.5019]], "relaxed_in": "r²SCAN+rVV10", "starting_structure": "a calculated one from the Alexandria database"}, "values": {"mean_charges_e": {"Rb": 0.82, "H": -0.13, "S": -0.69}, "mean_basin_volumes_Å3": {"Rb": 29.2, "H": 8.0, "S": 39.1}}, "ground_state": {"method": "r²SCAN+rVV10", "program": "our DFT code", "energy_above_hull_meV_per_atom": 16, "magnetic_order": "none"}, "notes_on_the_results": {"notes": ["The remaining notes are on the crystal's structure and ground state.", "The crystal lies 16 meV per atom above another structure of this formula, one built by analogy with a form of CsHS, in space group I4/m."]}, "run_times": {"this_property": ["Our DFT code, r²SCAN+rVV10 single point with Bader charges (3 atoms, 676 k-points): 9 s on 4 vCPUs (Intel Xeon)."]}}